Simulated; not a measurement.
{"formula": "C15H11NO4S", "space_group": "P-1", "property": "electric field gradients and quadrupole couplings", "method": {"name": "r²SCAN+rVV10", "program": "dft", "known_error": "In our tests on 74 crystals, 83 quadrupole couplings of various elements lay typically 10% from the measured ones, and within 25% four times in five, though small ones can be far off."}, "notes": ["The gradients are for atoms at rest. Vzz is the tensor's principal value of largest size. A coupling is the size of eQVzz/h, for the isotope's tabulated quadrupole moment Q (Stone, IAEA, INDC(NDS)-0833, 2021). A site's number counts its element's sites in the structure's order.", "Our tests had no ²H, and no ¹⁴N in a molecule. Where water or a CH₃, NH₃ or NH₄ group turns, a measured coupling is an average, and can be far smaller.", "The remaining notes are on the crystal's structure and ground state.", "In a crystal of molecules, the gap in r²SCAN+rVV10 was typically 35 to 45% narrower than by G₀W₀ in our tests."], "values": {"sites": {"C1": {"Vzz_1e21_V_per_m2": -3.94, "asymmetry": 0.04}, "C2": {"Vzz_1e21_V_per_m2": 1.44, "asymmetry": 0.05}, "C3": {"Vzz_1e21_V_per_m2": 2.12, "asymmetry": 0.72}, "C4": {"Vzz_1e21_V_per_m2": -3.96, "asymmetry": 0.39}, "C5": {"Vzz_1e21_V_per_m2": 3.08, "asymmetry": 0.15}, "C6": {"Vzz_1e21_V_per_m2": 2.66, "asymmetry": 0.36}, "C7": {"Vzz_1e21_V_per_m2": 4.13, "asymmetry": 0.42}, "C8": {"Vzz_1e21_V_per_m2": 3.63, "asymmetry": 0.26}, "C9": {"Vzz_1e21_V_per_m2": 1.95, "asymmetry": 0.26}, "C10": {"Vzz_1e21_V_per_m2": 3.52, "asymmetry": 0.02}, "C11": {"Vzz_1e21_V_per_m2": -2.13, "asymmetry": 0.36}, "C12": {"Vzz_1e21_V_per_m2": 3.09, "asymmetry": 0.25}, "C13": {"Vzz_1e21_V_per_m2": 3.16, "asymmetry": 0.05}, "C14": {"Vzz_1e21_V_per_m2": 3.03, "asymmetry": 0.09}, "C15": {"Vzz_1e21_V_per_m2": 3.46, "asymmetry": 0.21}, "H1": {"Vzz_1e21_V_per_m2": 2.89, "asymmetry": 0.09, "isotope": "2H", "quadrupole_coupling_size_MHz": 0.199, "highest_NQR_line_MHz": 0.154}, "H2": {"Vzz_1e21_V_per_m2": 2.82, "asymmetry": 0.09, "isotope": "2H", "quadrupole_coupling_size_MHz": 0.195, "highest_NQR_line_MHz": 0.15}, "H3": {"Vzz_1e21_V_per_m2": 2.81, "asymmetry": 0.07, "isotope": "2H", "quadrupole_coupling_size_MHz": 0.194, "highest_NQR_line_MHz": 0.149}, "H4": {"Vzz_1e21_V_per_m2": 2.75, "asymmetry": 0.06, "isotope": "2H", "quadrupole_coupling_size_MHz": 0.19, "highest_NQR_line_MHz": 0.146}, "H5": {"Vzz_1e21_V_per_m2": 2.82, "asymmetry": 0.06, "isotope": "2H", "quadrupole_coupling_size_MHz": 0.195, "highest_NQR_line_MHz": 0.149}, "H6": {"Vzz_1e21_V_per_m2": 2.88, "asymmetry": 0.06, "isotope": "2H", "quadrupole_coupling_size_MHz": 0.199, "highest_NQR_line_MHz": 0.152}, "H7": {"Vzz_1e21_V_per_m2": 2.85, "asymmetry": 0.05, "isotope": "2H", "quadrupole_coupling_size_MHz": 0.197, "highest_NQR_line_MHz": 0.15}, "H8": {"Vzz_1e21_V_per_m2": 2.94, "asymmetry": 0.15, "isotope": "2H", "quadrupole_coupling_size_MHz": 0.203, "highest_NQR_line_MHz": 0.16}, "H9": {"Vzz_1e21_V_per_m2": 2.85, "asymmetry": 0.05, "isotope": "2H", "quadrupole_coupling_size_MHz": 0.197, "highest_NQR_line_MHz": 0.15}, "H10": {"Vzz_1e21_V_per_m2": 2.9, "asymmetry": 0.03, "isotope": "2H", "quadrupole_coupling_size_MHz": 0.201, "highest_NQR_line_MHz": 0.152}, "H11": {"Vzz_1e21_V_per_m2": 3.0, "asymmetry": 0.17, "isotope": "2H", "quadrupole_coupling_size_MHz": 0.208, "highest_NQR_line_MHz": 0.164}, "O1": {"Vzz_1e21_V_per_m2": 15.3, "asymmetry": 0.07, "isotope": "17O", "quadrupole_coupling_size_MHz": 9.47, "highest_NQR_line_MHz": 2.84}, "O2": {"Vzz_1e21_V_per_m2": 11.6, "asymmetry": 0.19, "isotope": "17O", "quadrupole_coupling_size_MHz": 7.21, "highest_NQR_line_MHz": 2.15}, "O3": {"Vzz_1e21_V_per_m2": -14.8, "asymmetry": 0.38, "isotope": "17O", "quadrupole_coupling_size_MHz": 9.16, "highest_NQR_line_MHz": 2.68}, "O4": {"Vzz_1e21_V_per_m2": 11.7, "asymmetry": 0.16, "isotope": "17O", "quadrupole_coupling_size_MHz": 7.22, "highest_NQR_line_MHz": 2.15}, "N": {"Vzz_1e21_V_per_m2": -8.22, "asymmetry": 0.47, "Vzz_axis": "at 69° to the line to its nearest atom, an H", "isotope": "14N", "quadrupole_coupling_size_MHz": 4.06, "highest_NQR_line_MHz": 3.53}, "S": {"Vzz_1e21_V_per_m2": 2.94, "asymmetry": 0.4, "isotope": "33S", "quadrupole_coupling_size_MHz": 4.93, "highest_NQR_line_MHz": 2.53}}}, "structure": {"cell": {"a": 8.526, "b": 8.825, "c": 9.688, "alpha": 97, "beta": 115.42, "gamma": 104.34}, "sites": [["C", "2i", 0.0039, 0.2919, 0.2452], ["C", "2i", 0.0715, 0.3721, 0.16], ["C", "2i", 0.1173, 0.6667, 0.6975], ["C", "2i", 0.1374, 0.093, 0.2264], ["C", "2i", 0.154, 0.5215, 0.708], ["C", "2i", 0.1664, 0.9537, 0.2699], ["C", "2i", 0.1738, 0.3116, 0.0963], ["C", "2i", 0.2007, 0.7749, 0.6342], ["C", "2i", 0.2023, 0.1616, 0.1303], ["C", "2i", 0.2601, 0.8803, 0.2131], ["C", "2i", 0.2743, 0.4877, 0.6576], ["C", "2i", 0.2937, 0.0824, 0.0719], ["C", "2i", 0.3188, 0.7378, 0.583], ["C", "2i", 0.3223, 0.9437, 0.1128], ["C", "2i", 0.3572, 0.5943, 0.5948], ["H", "2i", 0.039, 0.4792, 0.1321], ["H", "2i", 0.091, 0.4351, 0.7553], ["H", "2i", 0.1119, 0.9062, 0.3442], ["H", "2i", 0.1724, 0.8875, 0.6261], ["H", "2i", 0.287, 0.7729, 0.2467], ["H", "2i", 0.3414, 0.1319, -0.0054], ["H", "2i", 0.3854, 0.8219, 0.5361], ["H", "2i", 0.3869, 0.344, 0.929], ["H", "2i", 0.3946, 0.8831, 0.0694], ["H", "2i", 0.4509, 0.567, 0.5562], ["H", "2i", 0.4189, 0.5765, 0.0885], ["O", "2i", 0.0392, 0.1578, 0.2808], ["O", "2i", 0.1589, 0.1779, 0.6344], ["O", "2i", 0.2332, 0.3818, 0.0145], ["O", "2i", 0.4355, 0.293, 0.6013], ["N", "2i", 0.4574, 0.3319, 0.8671], ["S", "2i", 0.3269, 0.3065, 0.6793]], "relaxed_in": "r²SCAN+rVV10", "starting_structure": "a measured one from the Crystallography Open Database"}, "ground_state": {"method": "r²SCAN+rVV10", "program": "dft", "energy_above_hull_meV_per_atom": 240, "magnetic_order": "none"}, "notes_on_the_results": {"notes": ["By Löwdin's projections, N's p orbital along the axis of Vzz holds 1.76 electrons, and the two across it 1.30 each on average. These counts move charge from anions to cations, so they compare only between sites with like neighbours, and to about 0.03 electron. In our tests such counts followed large changes of a gradient, but not always those of about 10%.", "The remaining notes are on the crystal's structure and ground state.", "Its volume ends 6% smaller than in the measured structure from which it began. The calculation leaves out thermal and zero-point expansion."]}, "run_times": {"this_property": ["r²SCAN+rVV10 single point with electric field gradients (64 atoms, 72 k-points): 27 s on 16 vCPUs (AMD EPYC).", "r²SCAN+rVV10 single point (64 atoms, 72 k-points): 35 s on 16 vCPUs (AMD EPYC).", "Together these used 17 vCPU-minutes."]}}